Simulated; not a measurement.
{"formula": "MnCo3", "space_group": "P4/mmm", "property": "relaxed structure and formation energy", "method": {"name": "r²SCAN", "program": "dft", "known_error": "On magnetic metals in our tests, it missed measured formation enthalpies by 0.08 eV per atom and volumes by 2% on average. Its competing phases and elements may have used any of our builds. Put on one zero, their energies agreed within 0.13 meV per atom in nine of ten, but about one magnetic run in fifty ended in another state."}, "notes": ["A learned potential took the relaxation's first steps, and DFT finished it. No distortion of lower symmetry was looked for, except any that an order of spins or orbitals brings, so the crystal may be unstable against one.", "The hull is built from a list of measured and predicted phases of these elements, in the same method. Most of those were relaxed by a learned potential and then loosely by DFT, which in a few left the potential's cell as it was.", "In our tests the cohesive energies of 22 transition metals missed by 0.4 eV per atom on average, and a compound carries its elements' errors in proportion.", "The states at the Fermi level are averaged over about 0.1 eV.", "A label such as Co1 counts that element's sites, in the structure's order.", "The formation energy is relative to antiferromagnetic δ-Mn (lower in r²SCAN than its usual form) and ferromagnetic fcc Co (lower in r²SCAN than its usual form).", "r²SCAN puts the magnetic metals Cr, Fe and Co too low in energy beside many of their compounds, so one that has been made can seem unstable, most of all where that element is among its competing phases. In our tests, the formation energies of CoSb, Co₂P, Zr₂Co, HfCo₂, FeGe, FeSi and Cr₃Si lay about 0.1 to 0.2 eV per atom above measured ones, but those of Pt's alloys with Cr or Fe (CrPt₃, FePt, FePt₃ and Fe₃Pt) lay about as far below.", "r²SCAN can give a metal moments that are too large, or that the real one lacks, and can choose the wrong order."], "values": {"formation_energy_eV_per_atom": -0.125, "energy_above_hull_meV_per_atom": 0, "cohesive_energy_eV_per_atom": 4.48, "band_gap_eV": 0.0, "states_at_fermi_level_per_eV_per_atom": 0.47, "unenhanced_sommerfeld_coefficient_mJ_per_K2_per_mol_of_atoms": 1.11, "density_g_per_cm3": 8.35, "volume_Å3_per_atom": 11.52, "magnetic_order": "ferromagnetic", "kind_of_order_is_decided_in_this_method": true, "net_moment_μB_per_formula_unit": 9.03, "dimensions_of_bonding": 3, "is_polar": false, "nearest_neighbours_Å": {"Co–Co": 2.46, "Mn–Co": 2.46}, "neighbours": {"Mn": "12 Co (8 at 2.46 and 4 at 2.84 Å) and 2 Mn at 2.85 Å", "Co1": "10 Co (8 at 2.46 and 2 at 2.85 Å) and 4 Mn at 2.84 Å", "Co2": "4 Mn at 2.46 Å and 10 Co (4 at 2.46, 4 at 2.84 and 2 at 2.85 Å)"}, "lowest_mixture_of_other_formulas": [{"formula": "MnCo2", "space_group": "Cmmm", "share_of_atoms": 0.75, "formation_energy_eV_per_atom": -0.151, "structure_is_from": "our own calculations"}, {"formula": "Co", "share_of_atoms": 0.25}], "energy_above_that_mixture_meV_per_atom": -12}, "measured": ["Measured on Co0.75Mn0.25 (alloy, Fm-3m): saturation moment per atom 0.5 μB (magnetisation)."], "structure": {"cell": {"a": 4.021, "c": 2.849}, "sites": [["Mn", "1a", 0, 0, 0], ["Co", "1c", 0.5, 0.5, 0], ["Co", "2e", 0, 0.5, 0.5]], "relaxed_in": "r²SCAN", "before_relaxation": {"source": "a calculated one from the Alexandria database", "space_group": "Pmm2", "cell": {"a": 2.481, "b": 3.971, "c": 4.327}, "sites": [["Mn", "1a", 0, 0, 0], ["Co", "1b", 0, 0.5, 0.3289], ["Co", "1c", 0.5, 0, 0.5007], ["Co", "1d", 0.5, 0.5, 0.8285]]}}, "notes_on_the_results": {"notes": ["The crystal's relaxation began in space group Pmm2 with 4 atoms in the primitive cell, and ended within 0.03 Å of the higher symmetry of space group P4/mmm.", "Another structure of this formula, one from the Materials Project in space group Pm-3m, lies 154 meV per atom above the crystal."]}, "run_times": {"relaxation_and_ground_state": ["The learned potential PET-OMat, first guess at the structure, which DFT may not use (4 atoms): 11 s on 4 vCPUs (AMD EPYC).", "r²SCAN single point, 22 runs (spin-polarised): from 9 s (4 atoms, 224 k-points) to 55 s (4 atoms, 1,008 k-points, light settings) on 4 vCPUs (Intel Xeon), summing to 8.6 min.", "r²SCAN single point, 2 runs (8 atoms, spin-polarised): 15 s (8×8×8 k-mesh, light settings) and 31 s (980 k-points) on 16 vCPUs (Intel Xeon).", "r²SCAN relaxation, 6 runs (spin-polarised): from 17 s (4 atoms, 784 k-points, 6 steps) to 42 s (8 atoms, 8×8×8 k-mesh, 9 steps) on 16 vCPUs (Intel Xeon), summing to 3.0 min.", "r²SCAN single point with band energies (4 atoms, 4,536 k-points, bands at 385 k-points, spin-polarised): 15 s on 16 vCPUs (Intel Xeon).", "Together these used 99 vCPU-minutes."]}}